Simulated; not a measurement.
{"material": "amorphous SiO₂/largely crystalline HfO₂ with an oxide layer of 75% Ti and 25% Pm", "family": "dipole layers between amorphous silica and largely crystalline hafnia", "design": {"dopant": "Ti", "codopant": "Pm", "share": 25}, "added_cations_1e14_per_cm2": {"Pm": 1.81, "Ti": 5.44}, "method": "Learned potentials made this structure. NEP89 quenched the two films, and PET-MAD relaxed them, and then, with every mass set to 25 u, melted the middle of the stack at 5000 K, held it at 3200 K for 4.5 ps, cooled it to 1400 K in 9 ps and then to 100 K, and relaxed it. r²SCAN in our DFT code at 500 eV (PAW, Γ point, dipole correction) then relaxed it for up to 12 steps, towards 0.12 eV/Å. Atoms tagged 0 stayed where the potentials put them, and those tagged 2 moved as one body. The undoped stacks' and crystalline oxides' values were calculated beforehand in our DFT code, with the same PAW files. A threshold shift is the vacuum step of a blank, which is the same stack with a layer of HfO₂, less this stack's. The learned potential is poor for open 4f shells, so it melted La in place of Pm, and only the DFT relaxation tells the two apart. There Pm is trivalent, with its 4f electrons held in the core, so their levels are left out of the gap.", "check_against_measurements": "This method missed its check: for six elements, differences between mean shifts were 0.32 V off, where 0.25 was allowed and predicting no change gives 0.44. That supports a large change's direction, and not its size. The other quantities are unchecked. No measured shift was compared for Pm. Measured with Ti alone, in other stacks: about +0.25 V for 1 nm of its oxide (Maeng et al., Applied Physics Letters 96, 082905, 2010).", "limits": "There is no silicon channel, gate metal or fixed charge, and the layer was put at the interface by hand. The potentials have no explicit long-range electrostatics. PET-MAD's energies favour large dipoles more than r²SCAN's do, so it probably exaggerates differences between layers. The slab's free faces can set its gap. The melt's height is fixed by an assumed volume for each oxide, which the added thickness mostly repeats.", "note": "This is one small glass. Its step scatters from glass to glass by 0.6 to 1.2 V, depending on the layer, so only the mean of many is a prediction. A state's shares are as our DFT code divides it among the atoms, and another division would give other shares.", "caution": "Some of these results are doubtful; see the notes after them.", "zero_of_the_shifts": "The blank only adds HfO₂ to HfO₂, which should shift nothing, yet its vacuum step lies 0.26 ± 0.05 V from that of the stack with no layer, for an unknown cause. So the zero of these shifts is unsure by about that much, and those from the blank were mostly more negative than the measured ones. This layer's mean shift is negative from the blank and positive from the stack with no layer, so the calculation doesn't show which way it moves a threshold.", "threshold_shift_of_all_cells_V": {"mean": -0.133, "standard_error": 0.073, "cells": 127, "mean_from_the_stack_with_no_layer": 0.135}, "r2SCAN": {"vacuum_step_hafnia_less_silica_eV": -3.592, "slab_gap_eV": 1.823, "highest_filled_state_shares": {"Si": 0.04, "O": 0.93, "Hf": 0.0, "Ti": 0.0, "Pm": 0.02}, "lowest_empty_state_shares": {"Si": 0.0, "O": 0.21, "Hf": 0.03, "Ti": 0.75, "Pm": 0.0}, "threshold_shift_V": 1.191, "largest_force_left_eV_per_angstrom": 0.112, "dopants": {"Pm": {"effective_coordination_number": 5.0, "oxygen_bond_angstrom": 2.345, "share_of_its_oxygens_on_Si": 0.7, "share_of_its_oxygens_on_Hf": 0.2}, "Ti": {"effective_coordination_number": 4.26, "oxygen_bond_angstrom": 1.886, "share_of_its_oxygens_on_Si": 0.42, "share_of_its_oxygens_on_Hf": 0.38}}, "Si_O_Si_bridges": 40, "oxygens_on_one_Si": 16, "O_O_bonds": 0}, "structure_from_the_learned_potentials": {"cell_angstrom": [10.5, 10.5, 29.0], "elements": "Si O O O O O Si Si Si O O Si O O O O Si O Si O O Si Si O O O Si O O Si O O Si Si O Si O Si O O Si Si Si O O O O O Si O O O O O O O O O Si O O O Si O Si O Si O O O Si O Hf Hf Hf O O O O O O O O O O O O Hf Hf Hf O O Hf Hf Hf O Hf Hf O Hf Hf O O O O O Hf O O O Hf Hf O Hf O O O Hf O Hf O O O O O O O O Hf O O O O O O Hf Hf Hf O Hf O O O O O O O Ti O O O Ti O O O O O Pm O O O Ti O Ti Ti Pm Ti", "tags": "11100010111010010101100000010100011110001100100101010010101101101001010122221122211221111112112221212121112211112111221221111222221221212221112211111111111111111111111", "positions_angstrom": [[1.964, 9.342, 12.956], [9.148, 5.178, 9.767], [4.714, 10.034, 10.295], [1.648, 9.165, 5.599], [3.771, 7.743, 5.221], [7.476, 1.032, 5.862], [1.859, 4.073, 13.644], [8.667, 5.42, 8.275], [7.534, 4.319, 16.057], [0.828, 10.364, 12.467], [6.579, 4.066, 10.508], [5.131, 8.196, 6.008], [5.99, 5.581, 13.632], [7.151, 5.95, 8.155], [3.136, 3.356, 7.164], [7.505, 7.482, 12.05], [9.757, 3.975, 6.252], [9.926, 7.794, 16.272], [4.71, 3.02, 7.136], [4.128, 3.134, 11.005], [2.103, 4.152, 9.444], [0.182, 9.459, 6.215], [2.316, 7.725, 5.917], [6.136, 0.165, 7.884], [9.752, 8.157, 5.877], [8.655, 4.036, 7.441], [6.038, 0.501, 6.324], [3.407, 10.087, 12.672], [9.465, 2.635, 5.447], [2.82, 4.113, 10.916], [4.958, 1.707, 6.198], [1.26, 6.576, 5.498], [10.224, 6.617, 6.062], [4.714, 9.538, 11.867], [2.663, 2.402, 20.004], [5.569, 2.909, 10.202], [2.63, 10.005, 19.67], [5.891, 5.716, 7.166], [1.317, 1.88, 8.466], [0.708, 3.971, 6.97], [6.1, 0.038, 9.533], [3.27, 7.203, 11.363], [0.189, 0.71, 8.624], [9.818, 6.382, 7.634], [5.046, 1.673, 14.148], [0.458, 9.828, 7.79], [9.933, 0.17, 5.499], [6.367, 1.452, 10.333], [9.016, 1.282, 6.215], [1.714, 3.693, 12.033], [6.062, 6.858, 5.992], [10.326, 0.458, 10.161], [9.345, 1.273, 7.836], [4.539, 5.926, 8.057], [3.327, 7.62, 9.813], [2.402, 7.455, 7.527], [8.96, 5.354, 13.323], [9.585, 5.311, 5.324], [9.974, 0.37, 11.747], [0.66, 3.19, 14.383], [4.741, 8.423, 7.578], [6.235, 9.849, 12.44], [4.632, 0.768, 15.398], [5.104, 2.772, 8.68], [7.476, 9.022, 11.624], [5.697, 9.625, 5.501], [1.774, 3.389, 8.035], [3.272, 5.608, 11.396], [5.662, 4.224, 6.566], [3.434, 3.989, 14.019], [3.788, 7.325, 8.334], [7.209, 9.432, 10.05], [4.43, 4.574, 23.339], [7.93, 9.826, 23.358], [6.18, 1.909, 22.243], [7.93, 0.794, 21.965], [2.674, 7.402, 20.091], [6.001, 3.888, 15.713], [6.182, 8.532, 23.727], [4.431, 3.321, 21.755], [7.934, 8.575, 21.772], [0.951, 7.373, 18.169], [4.461, 9.869, 17.847], [6.178, 5.721, 23.772], [6.177, 0.475, 23.779], [4.48, 1.934, 18.297], [6.235, 2.132, 20.05], [2.773, 6.325, 18.312], [4.414, 8.908, 19.736], [6.19, 6.126, 18.444], [6.299, 7.374, 20.093], [4.43, 0.793, 21.957], [9.837, 6.082, 18.107], [0.774, 3.233, 19.634], [4.43, 9.828, 23.354], [0.93, 0.795, 21.958], [0.93, 4.575, 23.345], [7.953, 3.378, 19.574], [4.432, 8.573, 21.771], [6.226, 0.763, 18.278], [7.928, 4.573, 23.343], [2.856, 7.468, 16.495], [2.68, 0.478, 23.775], [8.598, 3.254, 15.444], [6.163, 9.921, 19.876], [4.52, 7.422, 18.386], [2.682, 7.164, 22.252], [9.676, 3.282, 23.718], [9.602, 2.164, 20.174], [0.804, 1.843, 18.075], [4.584, 3.396, 19.641], [0.918, 8.778, 19.658], [9.683, 8.534, 23.728], [7.97, 8.656, 19.64], [9.591, 4.607, 19.463], [6.052, 0.861, 16.273], [7.931, 6.049, 21.959], [9.679, 1.912, 22.247], [7.692, 8.326, 14.584], [9.682, 7.165, 22.253], [2.682, 5.722, 23.772], [6.165, 7.625, 16.607], [9.759, 9.916, 19.358], [9.735, 7.476, 20.128], [1.604, 4.855, 18.867], [2.681, 3.282, 23.71], [0.925, 3.322, 21.761], [9.681, 0.477, 23.779], [2.68, 1.911, 22.241], [7.93, 3.322, 21.758], [8.014, 1.851, 18.13], [9.68, 5.722, 23.773], [0.932, 6.046, 21.959], [4.566, 9.61, 15.166], [0.93, 8.572, 21.771], [9.571, 0.606, 17.706], [0.93, 9.828, 23.354], [6.181, 7.164, 22.251], [6.179, 3.28, 23.712], [2.679, 0.902, 18.026], [10.43, 5.067, 16.591], [4.323, 4.94, 18.325], [4.431, 6.047, 21.954], [2.68, 8.534, 23.725], [6.3, 4.657, 19.873], [8.846, 9.738, 12.1], [8.076, 7.154, 18.188], [10.109, 4.677, 14.801], [4.595, 7.911, 11.977], [1.192, 9.848, 17.411], [2.01, 7.94, 12.105], [5.336, 3.787, 13.979], [3.23, 1.12, 16.15], [7.973, 5.804, 15.552], [7.69, 9.72, 17.886], [1.608, 9.02, 14.538], [7.542, 4.546, 17.718], [8.598, 3.903, 11.461], [6.792, 3.107, 13.102], [9.302, 1.705, 12.329], [9.081, 10.329, 15.962], [1.167, 8.436, 16.186], [1.14, 5.501, 14.064], [7.517, 6.503, 13.69], [4.585, 8.435, 16.523], [7.584, 1.259, 14.1], [8.188, 8.533, 16.215]]}, "structure_after_r2SCAN": {"cell_angstrom": [10.5, 10.5, 29.0], "elements": "Si O O O O O Si Si Si O O Si O O O O Si O Si O O Si Si O O O Si O O Si O O Si Si O Si O Si O O Si Si Si O O O O O Si O O O O O O O O O Si O O O Si O Si O Si O O O Si O Hf Hf Hf O O O O O O O O O O O O Hf Hf Hf O O Hf Hf Hf O Hf Hf O Hf Hf O O O O O Hf O O O Hf Hf O Hf O O O Hf O Hf O O O O O O O O Hf O O O O O O Hf Hf Hf O Hf O O O O O O O Ti O O O Ti O O O O O Pm O O O Ti O Ti Ti Pm Ti", "tags": "11100010111010010101100000010100011110001100100101010010101101101001010122221122211221111112112221212121112211112111221221111222221221212221112211111111111111111111111", "positions_angstrom": [[2.098, 9.337, 12.899], [9.187, 5.145, 9.753], [4.834, 9.978, 10.282], [1.648, 9.165, 5.599], [3.771, 7.743, 5.221], [7.476, 1.032, 5.862], [2.02, 3.953, 13.598], [8.667, 5.42, 8.275], [7.7, 4.156, 15.884], [0.936, 10.349, 12.464], [6.637, 4.079, 10.441], [5.131, 8.196, 6.008], [6.161, 5.522, 13.479], [7.151, 5.95, 8.155], [3.136, 3.356, 7.164], [7.655, 7.434, 11.894], [9.757, 3.975, 6.252], [10.255, 7.682, 16.251], [4.71, 3.02, 7.136], [4.232, 3.126, 11.023], [2.152, 4.136, 9.446], [0.182, 9.459, 6.215], [2.316, 7.725, 5.917], [6.136, 0.165, 7.884], [9.752, 8.157, 5.877], [8.655, 4.036, 7.441], [6.038, 0.501, 6.324], [3.539, 10.066, 12.628], [9.465, 2.635, 5.447], [2.904, 4.073, 10.888], [4.958, 1.707, 6.198], [1.26, 6.576, 5.498], [10.224, 6.617, 6.062], [4.836, 9.467, 11.836], [3.049, 2.334, 19.852], [5.638, 2.906, 10.167], [3.053, 9.875, 19.534], [5.891, 5.716, 7.166], [1.317, 1.88, 8.466], [0.708, 3.971, 6.97], [6.187, 0.033, 9.509], [3.338, 7.161, 11.353], [0.189, 0.71, 8.624], [9.818, 6.382, 7.634], [5.301, 1.592, 14.008], [0.458, 9.828, 7.79], [9.933, 0.17, 5.499], [6.446, 1.455, 10.308], [9.016, 1.282, 6.215], [1.842, 3.57, 12.01], [6.062, 6.858, 5.992], [10.37, 0.439, 10.164], [9.345, 1.273, 7.836], [4.539, 5.926, 8.057], [3.355, 7.618, 9.824], [2.402, 7.455, 7.527], [9.111, 5.16, 13.095], [9.585, 5.311, 5.324], [10.081, 0.355, 11.747], [0.85, 3.072, 14.37], [4.741, 8.423, 7.578], [6.358, 9.757, 12.42], [4.944, 0.681, 15.26], [5.104, 2.772, 8.68], [7.604, 9.0, 11.561], [5.697, 9.625, 5.501], [1.774, 3.389, 8.035], [3.319, 5.568, 11.402], [5.662, 4.224, 6.566], [3.588, 3.908, 13.986], [3.788, 7.325, 8.334], [7.348, 9.47, 10.01], [4.844, 4.471, 23.194], [8.344, 9.724, 23.212], [6.594, 1.807, 22.097], [8.344, 0.692, 21.82], [3.12, 7.256, 19.931], [6.144, 3.829, 15.55], [6.596, 8.429, 23.581], [4.845, 3.218, 21.609], [8.348, 8.473, 21.626], [1.382, 7.316, 18.031], [4.843, 9.713, 17.695], [6.592, 5.618, 23.626], [6.591, 0.372, 23.633], [4.887, 1.754, 18.196], [6.653, 1.987, 19.915], [3.167, 6.209, 18.126], [4.853, 8.721, 19.55], [6.582, 5.925, 18.37], [6.632, 7.264, 19.982], [4.844, 0.691, 21.812], [10.298, 5.976, 17.995], [1.132, 3.15, 19.463], [4.843, 9.725, 23.209], [1.344, 0.692, 21.812], [1.344, 4.472, 23.199], [8.335, 3.224, 19.406], [4.846, 8.47, 21.625], [6.643, 0.61, 18.106], [8.342, 4.471, 23.197], [3.215, 7.368, 16.347], [3.094, 0.375, 23.63], [8.719, 3.057, 15.267], [6.571, 9.776, 19.702], [4.965, 7.243, 18.154], [3.096, 7.061, 22.106], [10.09, 3.179, 23.572], [10.009, 2.058, 20.045], [1.179, 1.749, 17.959], [4.985, 3.23, 19.51], [1.324, 8.702, 19.515], [10.097, 8.431, 23.582], [8.383, 8.494, 19.484], [9.921, 4.469, 19.306], [6.393, 0.743, 16.106], [8.344, 5.946, 21.814], [10.093, 1.81, 22.101], [8.155, 8.131, 14.335], [10.095, 7.062, 22.107], [3.096, 5.62, 23.627], [6.643, 7.732, 16.408], [10.15, 9.796, 19.257], [10.17, 7.36, 19.998], [1.824, 4.826, 18.614], [3.095, 3.179, 23.564], [1.339, 3.219, 21.615], [10.095, 0.374, 23.634], [3.094, 1.808, 22.095], [8.343, 3.219, 21.612], [8.433, 1.681, 17.994], [10.094, 5.619, 23.627], [1.346, 5.944, 21.813], [4.86, 9.535, 15.008], [1.344, 8.47, 21.625], [9.968, 0.428, 17.529], [1.344, 9.726, 23.208], [6.595, 7.062, 22.105], [6.593, 3.177, 23.566], [3.049, 0.799, 17.92], [10.56, 4.92, 16.453], [4.641, 4.776, 18.283], [4.845, 5.944, 21.808], [3.094, 8.432, 23.579], [6.693, 4.533, 19.806], [8.928, 9.755, 12.121], [8.424, 6.887, 18.182], [10.242, 4.552, 14.651], [4.678, 7.846, 11.972], [1.517, 9.771, 17.326], [2.096, 7.912, 12.113], [5.502, 3.749, 13.806], [3.57, 1.028, 16.056], [8.189, 5.616, 15.363], [8.156, 9.586, 17.758], [1.831, 9.01, 14.501], [7.705, 4.28, 17.558], [8.624, 3.754, 11.293], [6.966, 3.076, 12.955], [9.437, 1.712, 12.313], [9.403, 10.244, 15.759], [1.504, 8.329, 16.109], [1.263, 5.386, 13.971], [7.742, 6.364, 13.457], [4.98, 8.341, 16.33], [7.753, 1.261, 13.941], [8.554, 8.485, 15.954]]}, "notes_on_the_results": {"known_limit": "Where our DFT code holds a lanthanide's 4f shell in the core, it uses pslibrary's PAW files with an added f projector. That projector was set by agreement with VASP, so a repeat in VASP isn't wholly independent. "}, "run_times": ["melt and quench of 2 cells with the learned potential PET-MAD, 64 runs (167 atoms): 2,032 to 8,424 s each on 4 vCPUs (AMD EPYC, Intel Xeon).", "r²SCAN relaxation in our DFT code, 128 runs (167 atoms): 123 to 1,285 s each on 16 vCPUs (AMD EPYC, Intel Xeon).", "HSE06 single point in our DFT code, 4 runs (167 atoms): 502 to 1,219 s each on 16 vCPUs (AMD EPYC, Intel Xeon)."]}